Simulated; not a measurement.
{"formula": "W6Mo5Fe", "space_group": "P-1", "property": "magnetic ground state among collinear orders", "method": {"name": "r²SCAN", "program": "dft", "known_error": "On metals of V to Ni other than oxides and halides in our tests, it told rightly whether a magnet has a net moment or is an antiferromagnet in 82 of 96, made strong magnets' net moments 14% too large on average, and gave moments to 13 of 22 that have no magnetic order. Its competing phases and elements may have used any of our builds. Put on one zero, their energies agreed within 0.13 meV per atom in nine of ten, but about one magnetic run in fifty ended in another state."}, "notes": ["The moments are spins alone, and a site's is that within a sphere whose radius is about 0.4 of its atom's shortest bond.", "A label such as W1 counts that element's sites, in the structure's order.", "The values with spin–orbit coupling rest on a further run, with no atom moved and the spins started along c. All the others leave it out.", "r²SCAN puts the magnetic metals Cr, Fe and Co too low in energy beside many of their compounds, so one that has been made can seem unstable, most of all where that element is among its competing phases.", "Plain r²SCAN's moments in the antiferromagnetic metals that we tested were about right where the measured ones are large, but 1 to 2 μB too high where those are about 2 μB or less. Plain r²SCAN also gives moments, small or large, to many metals that have no magnetic order."], "caution": "Some of these results are doubtful; see the notes after them.", "structure": {"cell": {"a": 5.214, "b": 5.449, "c": 6.848, "alpha": 82.47, "beta": 78.04, "gamma": 79.9}, "sites": [["W", "2i", 0.1643, 0.0866, 0.3305], ["W", "2i", 0.166, 0.5832, 0.3321], ["W", "2i", 0.4975, 0.7479, 0.9997], ["Mo", "1a", 0, 0, 0], ["Mo", "2i", 0.3309, 0.169, 0.6691], ["Mo", "2i", 0.333, 0.6671, 0.6672], ["Fe", "1c", 0, 0.5, 0]], "relaxed_in": "r²SCAN", "starting_structure": "a calculated one from the Alexandria database"}, "values": {"magnetic_order": "antiferromagnetic", "kind_of_order_is_decided_in_this_method": true, "net_moment_μB_per_formula_unit": 0.0, "site_moments_μB": {"W1": [0.07, -0.07], "W2": [0.03, -0.03], "W3": [0.07, -0.07], "Mo1": [0.08, -0.08], "Mo2": [0.09, -0.09], "Mo3": [0.05, -0.05], "Fe": [2.87, -2.87]}, "with_spin_orbit": {"sizes_of_spin_moments_μB": {"Fe": 2.84}}, "without_it_on_the_same_k_points": {"sizes_of_spin_moments_μB": {"Fe": 2.84}}, "list_of_orders": [{"order": "the ground state's order (spins opposed in all of the Fe–Fe pairs at 5.21 Å, none at 5.45 Å and all at 6.85 Å)", "energy_meV_per_magnetic_atom": -24}, {"order": "spins opposed in all of the Fe–Fe pairs at 5.21 Å, none at 5.45 Å and half at 6.85 Å", "energy_meV_per_magnetic_atom": -8.2}, {"order": "spins opposed in none of the Fe–Fe pairs at 5.21 Å, none at 5.45 Å and half at 6.85 Å", "energy_meV_per_magnetic_atom": -4.6}, {"order": "parallel spins", "energy_meV_per_magnetic_atom": 0}]}, "ground_state": {"method": "r²SCAN", "program": "dft", "energy_above_hull_meV_per_atom": 64}, "notes_on_the_results": {"notes": ["By their coarse meshes of k-points, the list's energies can be several meV off.", "Spins are opposed in all of the Fe–Fe pairs at 5.21 Å and in none at 5.45 Å. The spins form alternating (101) layers, 4.4 Å apart.", "This is the lowest state found from nine collinear starts. The list's distances and energies, per Fe, are from rougher runs with fewer k-points, on the structure relaxed from parallel spins. With the two compared states relaxed and with the full k-points, this state lies 33 meV per Fe below parallel spins. The list leaves out further states, from +25 up."]}}